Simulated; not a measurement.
{"material": "amorphous Hf₀.₇La₀.₃O₁.₅₉N₀.₁₈ on GaN", "family": "amorphous insulators on GaN and silicon carbide", "design": {"channel": "GaN", "host": "Hf", "guest": "La", "share": 0.3, "nitrogen": 0.1}, "what": "one periodic stack of amorphous Hf₀.₇La₀.₃O₁.₅₉N₀.₁₈ and GaN(0001), with two interfaces", "formula": "Ga120Hf26La11H18N127O67", "method": "Quenched from the melt with the learned potential PET-MAD, and partly relaxed in r²SCAN with the channel's inner planes held. The barriers use this stack's line-up, HSE06 edges for the channel, and dielectric-dependent PBE0 edges for the vibrating glass. The channel is two mirrored halves, whose backs are capped with hydrogen and face each other across a gap.", "check_against_measurements": {"summary": "Barriers for holes were compared with 18 photoemission values from three groups, mostly of simple oxides on GaN. A change of insulator within one group's values was 0.63 eV off, against 1.03 eV for predicting no change, but among the metal oxides alone it was hardly better than predicting no change. Barriers for electrons failed the same check (1.6 eV off, no better than no change), and oxynitrides, the interface's own dipole and the other properties are unchecked.", "properties": {"barrier for holes": {"bar": "missed, with an error in a change of 0.63 eV, where 0.5 was allowed and predicting no change gives 1.03", "least_change_taken_as_resolved": "0.65 eV"}}, "failed": {"barrier for electrons": "an error in a change of 1.63 eV, against a bar of 0.50 and 1.60 for predicting no change"}}, "known_limit": "Against 12 measured cases on GaN and SiC, ten of this method's conduction edges were within about 0.8 eV, as often high as low. MgO's was about 3 eV too low, and that of an oxide of Al and Ti 1.5 eV too high. So a change in the barrier for electrons between insulators was no better than predicting none.", "caveats": ["By our own rule, a cell is partly crystallised if its cations' strongest Bragg peak is over half a perfect crystal's. Glassy ones have 0.15 to 0.4 of it, and some lie between.", "The hybrid's gaps of these glasses can miss those of real films by about 2 eV either way. Silica's is 9.9 eV against a measured 8.9 (Afanas'ev and Stesmans, 2000), and MgO's barriers on GaN are 2.3 eV for holes and 0.1 for electrons, against a measured 1.2 and 2.8 (Supardan and colleagues, 2019)."], "against_photoemission": "This very pair wasn't compared. In the check's HfO₂ on GaN, the barrier for holes is 0.31 eV above the median of 2 series of measurements (whose values span 1.3 eV). Nitrogen moves the valence edge, and this design may miss by another amount.", "quench_ps": 13.8, "partly_crystallised": false, "strongest_bragg_peak_of_the_cations": 0.3, "barriers_ev": {"electrons": 1.582, "holes": 0.359}, "r2scan_gap_at_one_k_point_ev": 2.055, "largest_force_left_ev_angstrom": 0.066, "structure_from_learned_potential": {"lattice_angstrom": [[9.567, 5.524, 0.0], [-9.567, 5.524, 0.0], [0.0, 0.0, 45.606]], "sites_fractional": [["Ga", 0.998, 0.4994, 0.6131], ["Ga", 0.165, 0.8296, 0.6161], ["Ga", 0.0037, 0.0066, 0.613], ["Ga", 0.1702, 0.3345, 0.6148], ["Ga", 0.3355, 0.6645, 0.6158], ["Ga", 0.3322, 0.1623, 0.615], ["Ga", 0.5046, 0.4947, 0.6156], ["Ga", 0.6672, 0.8369, 0.6157], ["Ga", 0.4977, 0.9973, 0.6158], ["Ga", 0.6703, 0.3365, 0.6045], ["Ga", 0.8327, 0.6763, 0.6155], ["Ga", 0.8341, 0.1684, 0.6189], ["N", 0.1678, 0.6638, 0.601], ["N", 0.332, 0.9958, 0.6014], ["N", 0.1713, 0.1701, 0.6003], ["N", 0.3386, 0.4987, 0.6015], ["N", 0.501, 0.8342, 0.6013], ["N", 0.4989, 0.3286, 0.5994], ["N", 0.6646, 0.6686, 0.6015], ["N", 0.8332, 0.0037, 0.6013], ["N", 0.6675, 0.1662, 0.6014], ["N", 0.8339, 0.5093, 0.6001], ["N", 0.002, 0.8365, 0.601], ["N", 0.9995, 0.331, 0.6012], ["Ga", 0.1679, 0.6671, 0.5584], ["Ga", 0.333, 0.9991, 0.5586], ["Ga", 0.1674, 0.1675, 0.5579], ["Ga", 0.3339, 0.5001, 0.5586], ["Ga", 0.5001, 0.833, 0.5585], ["Ga", 0.4971, 0.3328, 0.5567], ["Ga", 0.6662, 0.6672, 0.5586], ["Ga", 0.8329, 0.0005, 0.5586], ["Ga", 0.6669, 0.1632, 0.5576], ["Ga", 0.8361, 0.5041, 0.5567], ["Ga", 0.001, 0.8339, 0.5583], ["Ga", 0.9997, 0.3319, 0.5586], ["N", 0.0, 0.5, 0.5442], ["N", 0.1667, 0.8333, 0.5442], ["N", 0.0, 0.0, 0.5442], ["N", 0.1667, 0.3333, 0.5442], ["N", 0.3333, 0.6667, 0.5442], ["N", 0.3333, 0.1667, 0.5442], ["N", 0.5, 0.5, 0.5442], ["N", 0.6667, 0.8333, 0.5442], ["N", 0.5, 0.0, 0.5442], ["N", 0.6667, 0.3333, 0.5442], ["N", 0.8333, 0.6667, 0.5442], ["N", 0.8333, 0.1667, 0.5442], ["Ga", 0.0, 0.5, 0.5013], ["Ga", 0.1667, 0.8333, 0.5013], ["Ga", 0.0, 0.0, 0.5013], ["Ga", 0.1667, 0.3333, 0.5013], ["Ga", 0.3333, 0.6667, 0.5013], ["Ga", 0.3333, 0.1667, 0.5013], ["Ga", 0.5, 0.5, 0.5013], ["Ga", 0.6667, 0.8333, 0.5013], ["Ga", 0.5, 0.0, 0.5013], ["Ga", 0.6667, 0.3333, 0.5013], ["Ga", 0.8333, 0.6667, 0.5013], ["Ga", 0.8333, 0.1667, 0.5013], ["N", 0.1667, 0.6667, 0.4873], ["N", 0.3333, 1.0, 0.4873], ["N", 0.1667, 0.1667, 0.4873], ["N", 0.3333, 0.5, 0.4873], ["N", 0.5, 0.8333, 0.4873], ["N", 0.5, 0.3333, 0.4873], ["N", 0.6667, 0.6667, 0.4873], ["N", 0.8333, 1.0, 0.4873], ["N", 0.6667, 0.1667, 0.4873], ["N", 0.8333, 0.5, 0.4873], ["N", 0.0, 0.8333, 0.4873], ["N", 1.0, 0.3333, 0.4873], ["Ga", 0.1667, 0.6667, 0.4444], ["Ga", 0.3333, 1.0, 0.4444], ["Ga", 0.1667, 0.1667, 0.4444], ["Ga", 0.3333, 0.5, 0.4444], ["Ga", 0.5, 0.8333, 0.4444], ["Ga", 0.5, 0.3333, 0.4444], ["Ga", 0.6667, 0.6667, 0.4444], ["Ga", 0.8333, 1.0, 0.4444], ["Ga", 0.6667, 0.1667, 0.4444], ["Ga", 0.8333, 0.5, 0.4444], ["Ga", 0.0, 0.8333, 0.4444], ["Ga", 1.0, 0.3333, 0.4444], ["N", 0.0, 0.5, 0.4303], ["N", 0.1667, 0.8333, 0.4303], ["N", 0.0, 0.0, 0.4303], ["N", 0.1667, 0.3333, 0.4303], ["N", 0.3333, 0.6667, 0.4303], ["N", 0.3333, 0.1667, 0.4303], ["N", 0.5, 0.5, 0.4303], ["N", 0.6667, 0.8333, 0.4303], ["N", 0.5, 0.0, 0.4303], ["N", 0.6667, 0.3333, 0.4303], ["N", 0.8333, 0.6667, 0.4303], ["N", 0.8333, 0.1667, 0.4303], ["Ga", 0.0, 0.5, 0.3874], ["Ga", 0.1667, 0.8333, 0.3874], ["Ga", 0.0, 0.0, 0.3874], ["Ga", 0.1667, 0.3333, 0.3874], ["Ga", 0.3333, 0.6667, 0.3874], ["Ga", 0.3333, 0.1667, 0.3874], ["Ga", 0.5, 0.5, 0.3874], ["Ga", 0.6667, 0.8333, 0.3874], ["Ga", 0.5, 0.0, 0.3874], ["Ga", 0.6667, 0.3333, 0.3874], ["Ga", 0.8333, 0.6667, 0.3874], ["Ga", 0.8333, 0.1667, 0.3874], ["N", 0.1667, 0.6667, 0.3734], ["N", 0.3333, 1.0, 0.3734], ["N", 0.1667, 0.1667, 0.3734], ["N", 0.3333, 0.5, 0.3734], ["N", 0.5, 0.8333, 0.3734], ["N", 0.5, 0.3333, 0.3734], ["N", 0.6667, 0.6667, 0.3734], ["N", 0.8333, 1.0, 0.3734], ["N", 0.6667, 0.1667, 0.3734], ["N", 0.8333, 0.5, 0.3734], ["N", 0.0, 0.8333, 0.3734], ["N", 1.0, 0.3333, 0.3734], ["H", 0.3333, 1.0, 0.351], ["H", 0.1667, 0.1667, 0.351], ["H", 0.3333, 0.5, 0.351], ["H", 0.5, 0.8333, 0.351], ["H", 0.6667, 0.6667, 0.351], ["H", 0.6667, 0.1667, 0.351], ["H", 0.8333, 0.5, 0.351], ["H", 0.0, 0.8333, 0.351], ["H", 1.0, 0.3333, 0.351], ["Ga", 0.9983, 0.4993, 0.001], ["Ga", 0.1632, 0.8336, 0.0012], ["Ga", 0.001, 0.0082, 0.0], ["Ga", 0.1669, 0.3356, 0.9985], ["Ga", 0.3335, 0.6715, 0.0003], ["Ga", 0.3344, 0.1692, 0.0008], ["Ga", 0.4977, 0.4998, 0.9995], ["Ga", 0.6604, 0.8341, 0.0001], ["Ga", 0.4943, 0.0024, 0.9997], ["Ga", 0.67, 0.3398, 0.996], ["Ga", 0.8341, 0.6628, 0.0015], ["Ga", 0.832, 0.1676, 0.0074], ["N", 0.1656, 0.6674, 0.0146], ["N", 0.3309, 0.002, 0.015], ["N", 0.1683, 0.1716, 0.0137], ["N", 0.3318, 0.503, 0.0136], ["N", 0.4976, 0.8373, 0.0144], ["N", 0.5029, 0.3346, 0.0139], ["N", 0.6665, 0.6687, 0.013], ["N", 0.8291, 0.9987, 0.0148], ["N", 0.6645, 0.1697, 0.0126], ["N", 0.8319, 0.4975, 0.0152], ["N", 0.9958, 0.8372, 0.0141], ["N", 0.0005, 0.3322, 0.0151], ["Ga", 0.167, 0.667, 0.0571], ["Ga", 0.333, 0.0004, 0.0572], ["Ga", 0.1674, 0.1677, 0.0567], ["Ga", 0.3333, 0.5004, 0.0565], ["Ga", 0.4995, 0.8337, 0.057], ["Ga", 0.5011, 0.3337, 0.0564], ["Ga", 0.6664, 0.6665, 0.0565], ["Ga", 0.8329, 0.9982, 0.0579], ["Ga", 0.6644, 0.1677, 0.057], ["Ga", 0.8325, 0.4989, 0.0572], ["Ga", 0.9995, 0.8338, 0.0569], ["Ga", 0.0021, 0.3348, 0.0579], ["N", 0.0, 0.5, 0.071], ["N", 0.1667, 0.8333, 0.071], ["N", 0.0, 0.0, 0.071], ["N", 0.1667, 0.3333, 0.071], ["N", 0.3333, 0.6667, 0.071], ["N", 0.3333, 0.1667, 0.071], ["N", 0.5, 0.5, 0.071], ["N", 0.6667, 0.8333, 0.071], ["N", 0.5, 0.0, 0.071], ["N", 0.6667, 0.3333, 0.071], ["N", 0.8333, 0.6667, 0.071], ["N", 0.8333, 0.1667, 0.071], ["Ga", 0.0, 0.5, 0.1139], ["Ga", 0.1667, 0.8333, 0.1139], ["Ga", 0.0, 0.0, 0.1139], ["Ga", 0.1667, 0.3333, 0.1139], ["Ga", 0.3333, 0.6667, 0.1139], ["Ga", 0.3333, 0.1667, 0.1139], ["Ga", 0.5, 0.5, 0.1139], ["Ga", 0.6667, 0.8333, 0.1139], ["Ga", 0.5, 0.0, 0.1139], ["Ga", 0.6667, 0.3333, 0.1139], ["Ga", 0.8333, 0.6667, 0.1139], ["Ga", 0.8333, 0.1667, 0.1139], ["N", 0.1667, 0.6667, 0.1279], ["N", 0.3333, 1.0, 0.1279], ["N", 0.1667, 0.1667, 0.1279], ["N", 0.3333, 0.5, 0.1279], ["N", 0.5, 0.8333, 0.1279], ["N", 0.5, 0.3333, 0.1279], ["N", 0.6667, 0.6667, 0.1279], ["N", 0.8333, 1.0, 0.1279], ["N", 0.6667, 0.1667, 0.1279], ["N", 0.8333, 0.5, 0.1279], ["N", 0.0, 0.8333, 0.1279], ["N", 1.0, 0.3333, 0.1279], ["Ga", 0.1667, 0.6667, 0.1708], ["Ga", 0.3333, 1.0, 0.1708], ["Ga", 0.1667, 0.1667, 0.1708], ["Ga", 0.3333, 0.5, 0.1708], ["Ga", 0.5, 0.8333, 0.1708], ["Ga", 0.5, 0.3333, 0.1708], ["Ga", 0.6667, 0.6667, 0.1708], ["Ga", 0.8333, 1.0, 0.1708], ["Ga", 0.6667, 0.1667, 0.1708], ["Ga", 0.8333, 0.5, 0.1708], ["Ga", 0.0, 0.8333, 0.1708], ["Ga", 1.0, 0.3333, 0.1708], ["N", 0.0, 0.5, 0.1849], ["N", 0.1667, 0.8333, 0.1849], ["N", 0.0, 0.0, 0.1849], ["N", 0.1667, 0.3333, 0.1849], ["N", 0.3333, 0.6667, 0.1849], ["N", 0.3333, 0.1667, 0.1849], ["N", 0.5, 0.5, 0.1849], ["N", 0.6667, 0.8333, 0.1849], ["N", 0.5, 0.0, 0.1849], ["N", 0.6667, 0.3333, 0.1849], ["N", 0.8333, 0.6667, 0.1849], ["N", 0.8333, 0.1667, 0.1849], ["Ga", 0.0, 0.5, 0.2278], ["Ga", 0.1667, 0.8333, 0.2278], ["Ga", 0.0, 0.0, 0.2278], ["Ga", 0.1667, 0.3333, 0.2278], ["Ga", 0.3333, 0.6667, 0.2278], ["Ga", 0.3333, 0.1667, 0.2278], ["Ga", 0.5, 0.5, 0.2278], ["Ga", 0.6667, 0.8333, 0.2278], ["Ga", 0.5, 0.0, 0.2278], ["Ga", 0.6667, 0.3333, 0.2278], ["Ga", 0.8333, 0.6667, 0.2278], ["Ga", 0.8333, 0.1667, 0.2278], ["N", 0.1667, 0.6667, 0.2418], ["N", 0.3333, 1.0, 0.2418], ["N", 0.1667, 0.1667, 0.2418], ["N", 0.3333, 0.5, 0.2418], ["N", 0.5, 0.8333, 0.2418], ["N", 0.5, 0.3333, 0.2418], ["N", 0.6667, 0.6667, 0.2418], ["N", 0.8333, 1.0, 0.2418], ["N", 0.6667, 0.1667, 0.2418], ["N", 0.8333, 0.5, 0.2418], ["N", 0.0, 0.8333, 0.2418], ["N", 1.0, 0.3333, 0.2418], ["H", 0.3333, 1.0, 0.2642], ["H", 0.1667, 0.1667, 0.2642], ["H", 0.3333, 0.5, 0.2642], ["H", 0.5, 0.8333, 0.2642], ["H", 0.6667, 0.6667, 0.2642], ["H", 0.6667, 0.1667, 0.2642], ["H", 0.8333, 0.5, 0.2642], ["H", 0.0, 0.8333, 0.2642], ["H", 1.0, 0.3333, 0.2642], ["La", 0.2971, 0.8005, 0.8618], ["Hf", 0.6399, 0.6344, 0.8144], ["O", 0.9465, 0.4655, 0.6516], ["O", 0.3518, 0.885, 0.9101], ["N", 0.6801, 0.3572, 0.9542], ["O", 0.3957, 0.1799, 0.904], ["O", 0.3468, 0.3576, 0.8554], ["O", 0.1673, 0.3397, 0.6558], ["La", 0.3142, 0.8054, 0.6875], ["O", 0.7988, 0.0866, 0.7777], ["N", 0.8467, 0.447, 0.789], ["Hf", 0.0146, 0.8996, 0.8721], ["O", 0.1083, 0.1104, 0.8683], ["Hf", 0.8724, 0.8878, 0.6772], ["N", 0.6396, 0.8093, 0.8009], ["N", 0.1093, 0.5354, 0.7015], ["Hf", 0.0708, 0.4626, 0.87], ["O", 0.5862, 0.3091, 0.7619], ["O", 0.1375, 0.1082, 0.7432], ["O", 0.3136, 0.4311, 0.7208], ["N", 0.9973, 0.4844, 0.9606], ["O", 0.9421, 0.3307, 0.8387], ["Hf", 0.7188, 0.5506, 0.8779], ["O", 0.2595, 0.9032, 0.7334], ["O", 0.3417, 0.1688, 0.9596], ["O", 0.6407, 0.6217, 0.7275], ["O", 0.4712, 0.9944, 0.9594], ["Hf", 0.0595, 0.8828, 0.7462], ["O", 0.5088, 0.9997, 0.6566], ["O", 0.7585, 0.4075, 0.8941], ["Hf", 0.2786, 0.986, 0.9347], ["O", 0.647, 0.8425, 0.9596], ["O", 0.0245, 0.8994, 0.7033], ["O", 0.2089, 0.9507, 0.8569], ["O", 0.7698, 0.639, 0.784], ["O", 0.5985, 0.1083, 0.7112], ["O", 0.5024, 0.4453, 0.7995], ["O", 0.4616, 0.2108, 0.8326], ["La", 0.0656, 0.1804, 0.9174], ["La", 0.6373, 0.8157, 0.7475], ["Hf", 0.293, 0.8256, 0.7739], ["O", 0.7433, 0.4404, 0.7062], ["N", 0.8215, 0.176, 0.6605], ["La", 0.4726, 0.5834, 0.6857], ["O", 0.1576, 0.8447, 0.9619], ["Hf", 0.8684, 0.5105, 0.9349], ["O", 0.0936, 0.7839, 0.7846], ["O", 0.6887, 0.8584, 0.657], ["O", 0.6784, 0.1854, 0.8141], ["O", 0.9454, 0.2801, 0.8947], ["Hf", 0.7352, 0.5237, 0.7446], ["Hf", 0.9368, 0.6422, 0.8114], ["O", 0.8483, 0.6486, 0.9607], ["La", 0.5743, 0.2676, 0.6754], ["Hf", 0.1711, 0.5229, 0.9394], ["O", 0.0269, 0.252, 0.7127], ["Hf", 0.5033, 0.8634, 0.934], ["O", 0.8119, 0.9823, 0.7119], ["O", 0.4846, 0.7292, 0.8979], ["O", 0.0506, 0.1234, 0.798], ["O", 0.5456, 0.4798, 0.9022], ["Hf", 0.6226, 0.3379, 0.806], ["O", 0.2199, 0.4332, 0.9035], ["O", 0.5346, 0.4658, 0.6542], ["Hf", 0.962, 0.1222, 0.7488], ["O", 0.2694, 0.5698, 0.8547], ["La", 0.2819, 0.2346, 0.7872], ["O", 0.013, 0.0325, 0.6535], ["La", 0.2079, 0.1796, 0.6911], ["O", 0.508, 0.9619, 0.7659], ["O", 0.5212, 0.8141, 0.7051], ["O", 0.5461, 0.9485, 0.8542], ["O", 0.8493, 0.919, 0.8911], ["O", 0.072, 0.5717, 0.9058], ["Hf", 0.8738, 0.9515, 0.8089], ["O", 0.0414, 0.6155, 0.8447], ["O", 0.1543, 0.7994, 0.6555], ["O", 0.8952, 0.9101, 0.7628], ["O", 0.6063, 0.6566, 0.8588], ["O", 0.9811, 0.0364, 0.9608], ["Hf", 0.8868, 0.2929, 0.7977], ["O", 0.8382, 0.7143, 0.6558], ["Hf", 0.3182, 0.1673, 0.8642], ["La", 0.9592, 0.6288, 0.6863], ["O", 0.7252, 0.5039, 0.8353], ["O", 0.3464, 0.1663, 0.6547], ["O", 0.2811, 0.6559, 0.7573], ["O", 0.3573, 0.6655, 0.6553], ["O", 0.3759, 0.8414, 0.8129], ["Hf", 0.4691, 0.1145, 0.7432], ["O", 0.3316, 0.0681, 0.7774], ["O", 0.9319, 0.6769, 0.7364], ["O", 0.1027, 0.9585, 0.9141], ["O", 0.8809, 0.6936, 0.8988], ["N", 0.8922, 0.8017, 0.8328], ["Hf", 0.1714, 0.4716, 0.7359], ["O", 0.3387, 0.6836, 0.9583], ["O", 0.4823, 0.4764, 0.9602], ["O", 0.1571, 0.3483, 0.9582], ["O", 0.0437, 0.3278, 0.7674], ["Hf", 0.3962, 0.5236, 0.879], ["La", 0.8436, 0.8293, 0.9387], ["Hf", 0.6628, 0.8697, 0.8732], ["O", 0.4139, 0.2054, 0.7126], ["Hf", 0.5901, 0.967, 0.8095], ["O", 0.6646, 0.9961, 0.9064], ["La", 0.733, 0.1942, 0.8735], ["Hf", 0.0128, 0.3506, 0.6754], ["O", 0.7845, 0.0173, 0.8392], ["Hf", 0.504, 0.3406, 0.9375], ["Hf", 0.6678, 0.0123, 0.6833]]}, "structure_after_r2scan": {"lattice_angstrom": [[9.567, 5.524, 0.0], [-9.567, 5.524, 0.0], [0.0, 0.0, 45.606]], "sites_fractional": [["Ga", 0.9985, 0.499, 0.6136], ["Ga", 0.1657, 0.8281, 0.6166], ["Ga", 0.0039, 0.0052, 0.6135], ["Ga", 0.1697, 0.3334, 0.6146], ["Ga", 0.3375, 0.6619, 0.6157], ["Ga", 0.3335, 0.1621, 0.615], ["Ga", 0.5055, 0.4934, 0.6158], ["Ga", 0.6685, 0.8359, 0.6163], ["Ga", 0.498, 0.9955, 0.6161], ["Ga", 0.6703, 0.3365, 0.605], ["Ga", 0.8335, 0.6746, 0.6162], ["Ga", 0.8329, 0.167, 0.6192], ["N", 0.1692, 0.6626, 0.6012], ["N", 0.3325, 0.9946, 0.6015], ["N", 0.1711, 0.1686, 0.6004], ["N", 0.3391, 0.4962, 0.6012], ["N", 0.5025, 0.8332, 0.6013], ["N", 0.4991, 0.3282, 0.599], ["N", 0.6661, 0.6682, 0.6017], ["N", 0.8339, 0.0029, 0.6015], ["N", 0.6668, 0.1656, 0.6016], ["N", 0.8347, 0.5086, 0.6002], ["N", 0.0025, 0.8355, 0.6013], ["N", 0.9992, 0.3306, 0.6013], ["Ga", 0.168, 0.6669, 0.5587], ["Ga", 0.333, 0.9988, 0.5589], ["Ga", 0.1672, 0.1672, 0.5581], ["Ga", 0.334, 0.4997, 0.5587], ["Ga", 0.5004, 0.8329, 0.5588], ["Ga", 0.4972, 0.3328, 0.5568], ["Ga", 0.6665, 0.6674, 0.5589], ["Ga", 0.833, 0.0005, 0.5589], ["Ga", 0.6668, 0.1633, 0.5579], ["Ga", 0.8361, 0.5042, 0.557], ["Ga", 0.0009, 0.8338, 0.5586], ["Ga", 0.9996, 0.3319, 0.5588], ["N", 0.0, 0.5, 0.5442], ["N", 0.1667, 0.8333, 0.5442], ["N", 0.0, 0.0, 0.5442], ["N", 0.1667, 0.3333, 0.5442], ["N", 0.3333, 0.6667, 0.5442], ["N", 0.3333, 0.1667, 0.5442], ["N", 0.5, 0.5, 0.5442], ["N", 0.6667, 0.8333, 0.5442], ["N", 0.5, 0.0, 0.5442], ["N", 0.6667, 0.3333, 0.5442], ["N", 0.8333, 0.6667, 0.5442], ["N", 0.8333, 0.1667, 0.5442], ["Ga", 0.0, 0.5, 0.5013], ["Ga", 0.1667, 0.8333, 0.5013], ["Ga", 0.0, 0.0, 0.5013], ["Ga", 0.1667, 0.3333, 0.5013], ["Ga", 0.3333, 0.6667, 0.5013], ["Ga", 0.3333, 0.1667, 0.5013], ["Ga", 0.5, 0.5, 0.5013], ["Ga", 0.6667, 0.8333, 0.5013], ["Ga", 0.5, 0.0, 0.5013], ["Ga", 0.6667, 0.3333, 0.5013], ["Ga", 0.8333, 0.6667, 0.5013], ["Ga", 0.8333, 0.1667, 0.5013], ["N", 0.1667, 0.6667, 0.4873], ["N", 0.3333, 1.0, 0.4873], ["N", 0.1667, 0.1667, 0.4873], ["N", 0.3333, 0.5, 0.4873], ["N", 0.5, 0.8333, 0.4873], ["N", 0.5, 0.3333, 0.4873], ["N", 0.6667, 0.6667, 0.4873], ["N", 0.8333, 1.0, 0.4873], ["N", 0.6667, 0.1667, 0.4873], ["N", 0.8333, 0.5, 0.4873], ["N", 0.0, 0.8333, 0.4873], ["N", 1.0, 0.3333, 0.4873], ["Ga", 0.1667, 0.6667, 0.4444], ["Ga", 0.3333, 1.0, 0.4444], ["Ga", 0.1667, 0.1667, 0.4444], ["Ga", 0.3333, 0.5, 0.4444], ["Ga", 0.5, 0.8333, 0.4444], ["Ga", 0.5, 0.3333, 0.4444], ["Ga", 0.6667, 0.6667, 0.4444], ["Ga", 0.8333, 1.0, 0.4444], ["Ga", 0.6667, 0.1667, 0.4444], ["Ga", 0.8333, 0.5, 0.4444], ["Ga", 0.0, 0.8333, 0.4444], ["Ga", 1.0, 0.3333, 0.4444], ["N", 0.0, 0.5, 0.4303], ["N", 0.1667, 0.8333, 0.4303], ["N", 0.0, 0.0, 0.4303], ["N", 0.1667, 0.3333, 0.4303], ["N", 0.3333, 0.6667, 0.4303], ["N", 0.3333, 0.1667, 0.4303], ["N", 0.5, 0.5, 0.4303], ["N", 0.6667, 0.8333, 0.4303], ["N", 0.5, 0.0, 0.4303], ["N", 0.6667, 0.3333, 0.4303], ["N", 0.8333, 0.6667, 0.4303], ["N", 0.8333, 0.1667, 0.4303], ["Ga", 0.0, 0.5, 0.3874], ["Ga", 0.1667, 0.8333, 0.3874], ["Ga", 0.0, 0.0, 0.3874], ["Ga", 0.1667, 0.3333, 0.3874], ["Ga", 0.3333, 0.6667, 0.3874], ["Ga", 0.3333, 0.1667, 0.3874], ["Ga", 0.5, 0.5, 0.3874], ["Ga", 0.6667, 0.8333, 0.3874], ["Ga", 0.5, 0.0, 0.3874], ["Ga", 0.6667, 0.3333, 0.3874], ["Ga", 0.8333, 0.6667, 0.3874], ["Ga", 0.8333, 0.1667, 0.3874], ["N", 0.1667, 0.6667, 0.3734], ["N", 0.3333, 1.0, 0.3734], ["N", 0.1667, 0.1667, 0.3734], ["N", 0.3333, 0.5, 0.3734], ["N", 0.5, 0.8333, 0.3734], ["N", 0.5, 0.3333, 0.3734], ["N", 0.6667, 0.6667, 0.3734], ["N", 0.8333, 1.0, 0.3734], ["N", 0.6667, 0.1667, 0.3734], ["N", 0.8333, 0.5, 0.3734], ["N", 0.0, 0.8333, 0.3734], ["N", 1.0, 0.3333, 0.3734], ["H", 0.3333, 1.0, 0.351], ["H", 0.1667, 0.1667, 0.351], ["H", 0.3333, 0.5, 0.351], ["H", 0.5, 0.8333, 0.351], ["H", 0.6667, 0.6667, 0.351], ["H", 0.6667, 0.1667, 0.351], ["H", 0.8333, 0.5, 0.351], ["H", 0.0, 0.8333, 0.351], ["H", 1.0, 0.3333, 0.351], ["Ga", 0.9984, 0.4984, 0.0003], ["Ga", 0.1637, 0.8325, 0.0013], ["Ga", 0.0002, 0.0067, 0.0001], ["Ga", 0.1661, 0.3341, 0.9989], ["Ga", 0.3328, 0.6699, 0.0001], ["Ga", 0.3342, 0.1675, 0.0005], ["Ga", 0.4966, 0.4976, 0.9993], ["Ga", 0.6594, 0.8324, 0.0004], ["Ga", 0.4945, 0.0009, 0.9994], ["Ga", 0.6698, 0.3386, 0.996], ["Ga", 0.8343, 0.6617, 0.0014], ["Ga", 0.8323, 0.1667, 0.0068], ["N", 0.1655, 0.6661, 0.0146], ["N", 0.3314, 0.0012, 0.015], ["N", 0.1682, 0.1699, 0.0138], ["N", 0.3318, 0.502, 0.0137], ["N", 0.4966, 0.8357, 0.0144], ["N", 0.5023, 0.3331, 0.0139], ["N", 0.6659, 0.6667, 0.013], ["N", 0.8285, 0.9977, 0.0149], ["N", 0.6647, 0.1686, 0.0127], ["N", 0.8324, 0.4967, 0.015], ["N", 0.9964, 0.8364, 0.0141], ["N", 0.0001, 0.3316, 0.0151], ["Ga", 0.1669, 0.6667, 0.0569], ["Ga", 0.3331, 0.0004, 0.0571], ["Ga", 0.1675, 0.1676, 0.0566], ["Ga", 0.3334, 0.5004, 0.0564], ["Ga", 0.499, 0.8335, 0.0569], ["Ga", 0.5009, 0.3334, 0.0563], ["Ga", 0.6663, 0.6661, 0.0563], ["Ga", 0.8327, 0.9983, 0.0577], ["Ga", 0.6644, 0.1675, 0.0567], ["Ga", 0.8327, 0.4988, 0.057], ["Ga", 0.9996, 0.8338, 0.0568], ["Ga", 0.0019, 0.3348, 0.0577], ["N", 0.0, 0.5, 0.071], ["N", 0.1667, 0.8333, 0.071], ["N", 0.0, 0.0, 0.071], ["N", 0.1667, 0.3333, 0.071], ["N", 0.3333, 0.6667, 0.071], ["N", 0.3333, 0.1667, 0.071], ["N", 0.5, 0.5, 0.071], ["N", 0.6667, 0.8333, 0.071], ["N", 0.5, 0.0, 0.071], ["N", 0.6667, 0.3333, 0.071], ["N", 0.8333, 0.6667, 0.071], ["N", 0.8333, 0.1667, 0.071], ["Ga", 0.0, 0.5, 0.1139], ["Ga", 0.1667, 0.8333, 0.1139], ["Ga", 0.0, 0.0, 0.1139], ["Ga", 0.1667, 0.3333, 0.1139], ["Ga", 0.3333, 0.6667, 0.1139], ["Ga", 0.3333, 0.1667, 0.1139], ["Ga", 0.5, 0.5, 0.1139], ["Ga", 0.6667, 0.8333, 0.1139], ["Ga", 0.5, 0.0, 0.1139], ["Ga", 0.6667, 0.3333, 0.1139], ["Ga", 0.8333, 0.6667, 0.1139], ["Ga", 0.8333, 0.1667, 0.1139], ["N", 0.1667, 0.6667, 0.1279], ["N", 0.3333, 1.0, 0.1279], ["N", 0.1667, 0.1667, 0.1279], ["N", 0.3333, 0.5, 0.1279], ["N", 0.5, 0.8333, 0.1279], ["N", 0.5, 0.3333, 0.1279], ["N", 0.6667, 0.6667, 0.1279], ["N", 0.8333, 1.0, 0.1279], ["N", 0.6667, 0.1667, 0.1279], ["N", 0.8333, 0.5, 0.1279], ["N", 0.0, 0.8333, 0.1279], ["N", 1.0, 0.3333, 0.1279], ["Ga", 0.1667, 0.6667, 0.1708], ["Ga", 0.3333, 1.0, 0.1708], ["Ga", 0.1667, 0.1667, 0.1708], ["Ga", 0.3333, 0.5, 0.1708], ["Ga", 0.5, 0.8333, 0.1708], ["Ga", 0.5, 0.3333, 0.1708], ["Ga", 0.6667, 0.6667, 0.1708], ["Ga", 0.8333, 1.0, 0.1708], ["Ga", 0.6667, 0.1667, 0.1708], ["Ga", 0.8333, 0.5, 0.1708], ["Ga", 0.0, 0.8333, 0.1708], ["Ga", 1.0, 0.3333, 0.1708], ["N", 0.0, 0.5, 0.1849], ["N", 0.1667, 0.8333, 0.1849], ["N", 0.0, 0.0, 0.1849], ["N", 0.1667, 0.3333, 0.1849], ["N", 0.3333, 0.6667, 0.1849], ["N", 0.3333, 0.1667, 0.1849], ["N", 0.5, 0.5, 0.1849], ["N", 0.6667, 0.8333, 0.1849], ["N", 0.5, 0.0, 0.1849], ["N", 0.6667, 0.3333, 0.1849], ["N", 0.8333, 0.6667, 0.1849], ["N", 0.8333, 0.1667, 0.1849], ["Ga", 0.0, 0.5, 0.2278], ["Ga", 0.1667, 0.8333, 0.2278], ["Ga", 0.0, 0.0, 0.2278], ["Ga", 0.1667, 0.3333, 0.2278], ["Ga", 0.3333, 0.6667, 0.2278], ["Ga", 0.3333, 0.1667, 0.2278], ["Ga", 0.5, 0.5, 0.2278], ["Ga", 0.6667, 0.8333, 0.2278], ["Ga", 0.5, 0.0, 0.2278], ["Ga", 0.6667, 0.3333, 0.2278], ["Ga", 0.8333, 0.6667, 0.2278], ["Ga", 0.8333, 0.1667, 0.2278], ["N", 0.1667, 0.6667, 0.2418], ["N", 0.3333, 1.0, 0.2418], ["N", 0.1667, 0.1667, 0.2418], ["N", 0.3333, 0.5, 0.2418], ["N", 0.5, 0.8333, 0.2418], ["N", 0.5, 0.3333, 0.2418], ["N", 0.6667, 0.6667, 0.2418], ["N", 0.8333, 1.0, 0.2418], ["N", 0.6667, 0.1667, 0.2418], ["N", 0.8333, 0.5, 0.2418], ["N", 0.0, 0.8333, 0.2418], ["N", 1.0, 0.3333, 0.2418], ["H", 0.3333, 1.0, 0.2642], ["H", 0.1667, 0.1667, 0.2642], ["H", 0.3333, 0.5, 0.2642], ["H", 0.5, 0.8333, 0.2642], ["H", 0.6667, 0.6667, 0.2642], ["H", 0.6667, 0.1667, 0.2642], ["H", 0.8333, 0.5, 0.2642], ["H", 0.0, 0.8333, 0.2642], ["H", 1.0, 0.3333, 0.2642], ["La", 0.2973, 0.7875, 0.8625], ["Hf", 0.6334, 0.6245, 0.8148], ["O", 0.9465, 0.4664, 0.6521], ["O", 0.3522, 0.8801, 0.9104], ["N", 0.6804, 0.3563, 0.9543], ["O", 0.3947, 0.1744, 0.903], ["O", 0.3548, 0.35, 0.8567], ["O", 0.1615, 0.3346, 0.6553], ["La", 0.3177, 0.7943, 0.6866], ["O", 0.7937, 0.0772, 0.7787], ["N", 0.8284, 0.4345, 0.7865], ["Hf", 0.0128, 0.8866, 0.8731], ["O", 0.1069, 0.0986, 0.8681], ["Hf", 0.8768, 0.8829, 0.6783], ["N", 0.6353, 0.802, 0.8021], ["N", 0.1132, 0.532, 0.7017], ["Hf", 0.0686, 0.4544, 0.8683], ["O", 0.5533, 0.2739, 0.7639], ["O", 0.132, 0.1104, 0.7424], ["O", 0.3101, 0.4168, 0.7186], ["N", 0.9993, 0.4851, 0.9599], ["O", 0.938, 0.3223, 0.8372], ["Hf", 0.7226, 0.5459, 0.8774], ["O", 0.2568, 0.871, 0.7318], ["O", 0.3419, 0.1645, 0.9594], ["O", 0.6429, 0.613, 0.7282], ["O", 0.4751, 0.9926, 0.9593], ["Hf", 0.0758, 0.8914, 0.7483], ["O", 0.5105, 0.9931, 0.6566], ["O", 0.7615, 0.4016, 0.8935], ["Hf", 0.2788, 0.9821, 0.9342], ["O", 0.6439, 0.8369, 0.9601], ["O", 0.0283, 0.8981, 0.7049], ["O", 0.2056, 0.9346, 0.8592], ["O", 0.7677, 0.6387, 0.7847], ["O", 0.5908, 0.0941, 0.7118], ["O", 0.4974, 0.4394, 0.7988], ["O", 0.4257, 0.1838, 0.8261], ["La", 0.0712, 0.1754, 0.9179], ["La", 0.6422, 0.8038, 0.7485], ["Hf", 0.2845, 0.7981, 0.7738], ["O", 0.7475, 0.4326, 0.708], ["N", 0.8179, 0.1728, 0.6606], ["La", 0.483, 0.5792, 0.6865], ["O", 0.165, 0.8421, 0.9622], ["Hf", 0.8677, 0.5091, 0.9346], ["O", 0.0885, 0.7613, 0.7849], ["O", 0.6943, 0.8562, 0.6574], ["O", 0.6711, 0.1774, 0.8159], ["O", 0.9525, 0.2761, 0.8941], ["Hf", 0.7472, 0.52, 0.7465], ["Hf", 0.9304, 0.6329, 0.8116], ["O", 0.8494, 0.6472, 0.961], ["La", 0.5747, 0.2594, 0.6771], ["Hf", 0.1735, 0.5183, 0.9387], ["O", 0.0209, 0.249, 0.7124], ["Hf", 0.5036, 0.8596, 0.9335], ["O", 0.8138, 0.979, 0.7125], ["O", 0.4806, 0.7221, 0.8979], ["O", 0.0517, 0.1173, 0.8], ["O", 0.5537, 0.4785, 0.9028], ["Hf", 0.6079, 0.3215, 0.8059], ["O", 0.2311, 0.4233, 0.9056], ["O", 0.5429, 0.4648, 0.6537], ["Hf", 0.955, 0.115, 0.7483], ["O", 0.2677, 0.5543, 0.8546], ["La", 0.2792, 0.2282, 0.7865], ["O", 0.013, 0.0272, 0.654], ["La", 0.2073, 0.1789, 0.6906], ["O", 0.4975, 0.9511, 0.7671], ["O", 0.5262, 0.8064, 0.7056], ["O", 0.5434, 0.9404, 0.8545], ["O", 0.8465, 0.9063, 0.8912], ["O", 0.0844, 0.5685, 0.9043], ["Hf", 0.8751, 0.9452, 0.8098], ["O", 0.0343, 0.6017, 0.8445], ["O", 0.1565, 0.7966, 0.6557], ["O", 0.9001, 0.9075, 0.7639], ["O", 0.6069, 0.6502, 0.8594], ["O", 0.9768, 0.0317, 0.9611], ["Hf", 0.8761, 0.2839, 0.7966], ["O", 0.843, 0.711, 0.6566], ["Hf", 0.3113, 0.154, 0.8632], ["La", 0.964, 0.6292, 0.6885], ["O", 0.7146, 0.4889, 0.8352], ["O", 0.3506, 0.1688, 0.6543], ["O", 0.2826, 0.631, 0.7592], ["O", 0.3653, 0.6568, 0.6547], ["O", 0.3694, 0.8255, 0.8131], ["Hf", 0.4507, 0.0881, 0.7427], ["O", 0.2781, 0.0256, 0.7717], ["O", 0.9341, 0.676, 0.7378], ["O", 0.0997, 0.955, 0.9155], ["O", 0.8842, 0.6843, 0.9], ["N", 0.8898, 0.7899, 0.834], ["Hf", 0.1692, 0.4565, 0.7352], ["O", 0.3378, 0.6783, 0.9584], ["O", 0.4797, 0.4691, 0.9602], ["O", 0.1529, 0.3437, 0.9591], ["O", 0.0347, 0.3182, 0.7672], ["Hf", 0.3981, 0.5154, 0.8798], ["La", 0.8373, 0.8242, 0.9386], ["Hf", 0.6621, 0.8609, 0.8729], ["O", 0.4042, 0.1853, 0.7119], ["Hf", 0.5827, 0.9562, 0.8097], ["O", 0.6666, 0.9884, 0.9065], ["La", 0.7375, 0.1855, 0.8731], ["Hf", 0.0095, 0.3477, 0.6752], ["O", 0.7847, 0.0095, 0.8404], ["Hf", 0.5037, 0.3359, 0.937], ["Hf", 0.6689, 0.0058, 0.684]]}, "definitions": "The barrier for holes is the channel's valence edge less the insulator's, and that for electrons is the insulator's conduction edge less the channel's. By our own rule, the glass's valence edge passes over one filled level for every 20 anions, which in oxides usually puts it 0.2 to 0.7 eV under the highest, and with nitrogen can put it further. Its conduction edge passes over up to as many empty levels that are spread over fewer than ten atoms.", "run_times": ["r²SCAN and HSE06 on the channel's crystal (4 atoms): 11 s on 16 vCPUs (Intel Xeon).", "melt, quench and vibrations of the glass with PET-MAD, 6 runs (94 atoms): 1,290 to 2,328 s each on 4 vCPUs (AMD EPYC, Intel Xeon).", "r²SCAN relaxation of the glass in the DFT code, 6 runs (94 atoms): 141 to 1,200 s each on 16 vCPUs (AMD EPYC, Intel Xeon).", "levels of the glass in the DFT code, once with HSE06 and twice with dielectric-dependent PBE0, 6 runs (94 atoms): 397 to 1,052 s each on 16 vCPUs (AMD EPYC, Intel Xeon).", "melt and quench of the insulator on the channel with PET-MAD, 10 runs (279 atoms): 992 to 2,519 s each on 16 vCPUs (AMD EPYC, Intel Xeon).", "r²SCAN relaxation of the stack in the DFT code, 10 runs (369 atoms): 475 to 1,015 s each on 16 vCPUs (AMD EPYC, Intel Xeon)."]}